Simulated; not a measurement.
{"formula": "Y6AsS5", "space_group": "C2/m", "property": "orbital make-up of the electronic states", "method": {"name": "r²SCAN, with Löwdin's projections of the states", "program": "our DFT code", "known_error": "In our tests on 61 crystals, our DFT code and VASP agreed within 0.05 eV on a centre and 1 point on a share nine times in ten, but another choice of orbitals often changes a share by 10 to 60% of itself, and typically moves a centre by 0.1 eV, or by 0.3 for an early metal's d and 0.7 for a metal's p."}, "notes": ["Our DFT code projects the states on free atoms' orbitals, made orthogonal by Löwdin's method, and our own script averages over energy, so counts and shares are approximate.", "A shell's centre is the mean energy of the middle 80% of its filled states, over all its element's atoms, and its marks are the means around their 10% and 90% points. Its count includes its share of the bonds, so a formally empty shell has one too.", "Energies are from the Fermi level, and states are counted down to −17 eV. A shell may have gaps between its marks, so its centre is a mean and needn't be a level. Weight in a distant band can pull a mark far out, and the centre too.", "Densities of states are of both spins, and are converged to about 5%, except beside narrow peaks and in dips. Those at the Fermi level are averaged over about 0.1 eV, so beside a steep edge they take in its tail.", "The rest of the states lies in shells that aren't named, such as most elements' outer s, or in no orbital, as between the atoms. Most metals' empty p shells aren't projected on, so their neighbours' counts and shares take in part of that weight.", "The d shell of Y is wide enough to take in part of the neighbours' states, so its weight in the filled states and at the Fermi level can be too high."], "structure": {"cell": {"a": 6.833, "b": 11.848, "c": 6.827, "beta": 109.55}, "sites": [["Y", "4i", 0.2516, 0, 0.7472], ["Y", "8j", 0.2479, 0.3324, 0.7471], ["As", "2a", 0, 0, 0], ["S", "2d", 0, 0.5, 0.5], ["S", "4g", 0, 0.333, 0], ["S", "4h", 0, 0.166, 0.5]], "relaxed_in": "r²SCAN", "starting_structure": "a calculated one from the Alexandria database"}, "values": {"filled_shells": {"Y 4d": {"electrons_per_atom": 2.1, "centre_eV": null, "lower_mark_eV": null, "upper_mark_eV": -0.4}, "As 4s": {"electrons_per_atom": 1.5, "centre_eV": -11.73, "lower_mark_eV": -11.8, "upper_mark_eV": -11.3}, "As 4p": {"electrons_per_atom": 3.9, "centre_eV": -3.49, "lower_mark_eV": -4.9, "upper_mark_eV": -3.1}, "S 3p": {"electrons_per_atom": 4.7, "centre_eV": -5.54, "lower_mark_eV": -6.6, "upper_mark_eV": -4.6}}, "states_at_the_fermi_level_per_eV_per_atom": 0.42, "mean_states_per_eV_per_atom_in_ranges_from_the_fermi_level": {"−1.5 to 0 eV": 0.25, "−0.3 to 0 eV": 0.36, "0 to 0.3 eV": 0.43, "0 to 1.5 eV": 0.57}, "shares_at_the_fermi_level_percent": {"Y 4d": 83, "S 3p": 7, "As 4p": 2, "the rest": 8}, "states_at_the_fermi_level_per_eV_per_atom_of_its_element": {"Y 4d": 0.7, "As 4s": 0.005, "As 4p": 0.11, "S 3p": 0.071}}, "ground_state": {"method": "r²SCAN", "program": "our DFT code", "energy_above_hull_meV_per_atom": 1, "magnetic_order": "none"}, "notes_on_the_results": {"notes": ["Part of Y 4d lies far down, among the s bands, which pull its lower mark down to −11.2 eV, and can pull its centre too, which comes out at −4.10 eV, so neither is given as a value.", "Within 1.5 eV of the Fermi level the density of states, per eV and atom and averaged over about 0.1 eV, is highest (0.81) at the upper end of that range. Within 1.5 eV of the Fermi level it is lowest (0.12) at the lower end of that range."]}, "run_times": {"this_property": ["Our DFT code, r²SCAN single point with density of states (12 atoms, 294 k-points, 1,440-point k-mesh for the density of states): 47 s on 16 vCPUs (AMD EPYC)."]}}